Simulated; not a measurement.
{"formula": "KAg2RuBr8", "space_group": "P-1", "property": "relaxed structure and formation energy", "method": {"name": "r²SCAN+rVV10", "program": "dft", "known_error": "On layered crystals in our tests, it missed measured formation enthalpies by 0.08 eV per atom and volumes by 1.9% on average. Its competing phases and elements may have used any of our builds. Put on one zero, their energies agreed within 0.13 meV per atom in nine of ten, but about one magnetic run in fifty ended in another state."}, "notes": ["The hull is built from a list of measured and predicted phases of these elements, in the same method. Most of those were relaxed by a learned potential and then loosely by DFT, which in a few left the potential's cell as it was.", "In our tests the cohesive energies of 22 transition metals missed by 0.4 eV per atom on average, and a compound carries its elements' errors in proportion.", "The states at the Fermi level are averaged over about 0.1 eV.", "A label such as Br1 counts that element's sites, in the structure's order.", "The formation energy is relative to bcc K, fcc Ag, hcp Ru and solid Br₂.", "Our list of phases has no other structure of this formula, so none was compared.", "Without a U, r²SCAN+rVV10 can turn an insulating oxide or halide with moments into a metal.", "The calculation leaves out spin–orbit coupling, which is strong on Ru, and can change or remove the moments, and with them the order and any gap.", "r²SCAN+rVV10 can give a metal moments that are too large, or that the real one lacks, and can choose the wrong order."], "structure": {"cell": {"a": 6.251, "b": 6.653, "c": 8.679, "alpha": 90.62, "beta": 94.18, "gamma": 110.88}, "sites": [["K", "1a", 0, 0, 0], ["Ag", "2i", -0.0015, 0.5261, 0.2367], ["Ru", "1b", 0, 0, 0.5], ["Br", "2i", 0.2384, 0.2492, 0.3173], ["Br", "2i", 0.2346, 0.7676, 0.4825], ["Br", "2i", 0.2682, 0.2249, 0.7146], ["Br", "2i", 0.2938, 0.6939, -0.0129]], "relaxed_in": "r²SCAN+rVV10", "before_relaxation": {"source": "a calculated one from the Alexandria database", "space_group": "P-1", "cell": {"a": 6.707, "b": 6.878, "c": 8.882, "alpha": 92.06, "beta": 97.5, "gamma": 109.72}, "sites": [["K", "1a", 0, 0, 0], ["Ag", "2i", 0.0025, 0.5269, 0.2324], ["Ru", "1b", 0, 0, 0.5], ["Br", "2i", 0.2137, 0.2456, 0.3319], ["Br", "2i", 0.2257, 0.7751, 0.4824], ["Br", "2i", 0.2529, 0.2192, 0.7238], ["Br", "2i", 0.2739, 0.6895, 0.0019]]}}, "values": {"formation_energy_eV_per_atom": -0.607, "energy_above_hull_meV_per_atom": 41, "cohesive_energy_eV_per_atom": 2.76, "band_gap_eV": 0.0, "states_at_fermi_level_per_eV_per_atom": 0.48, "unenhanced_sommerfeld_coefficient_mJ_per_K2_per_mol_of_atoms": 1.13, "density_g_per_cm3": 4.92, "volume_Å3_per_atom": 28.01, "magnetic_order": "antiferromagnetic", "kind_of_order_is_decided_in_this_method": true, "net_moment_μB_per_formula_unit": 0.0, "dimensions_of_bonding": 2, "is_polar": false, "nearest_neighbours_Å": {"Ru–Br": 2.47, "Ag–Br": 2.6, "K–Br": 3.18}, "neighbours": {"K": "6 Br (4 at 3.18 and 2 at 3.20 Å) [KBr₆ octahedron, angles 69 to 111°]", "Ag": "6 Br at 2.60 to 3.24 Å [AgBr₆ octahedron, uneven bonds, angles 70 to 111°]", "Ru": "6 Br (2 at 2.47 and 4 at 2.49 Å) [RuBr₆ octahedron]", "Br1 and Br3": "1 Ru at 2.47 to 2.49 Å, 1 Ag at 2.79 to 2.82 Å (Ru–Br–Ag 94 to 105°) and 1 K at 3.18 Å", "Br2": "1 Ru at 2.49 Å and 2 Ag at 2.66 and 3.24 Å", "Br4": "2 Ag at 2.60 and 2.92 Å and 1 K at 3.20 Å"}, "shortest_distances_of_other_pairs_Å": {"K–Ag": 3.78, "Ag–Ru": 3.87}, "lowest_mixture_of_other_formulas": [{"formula": "Ag3Br4", "space_group": "C2/m", "share_of_atoms": 0.389, "formation_energy_eV_per_atom": -0.397, "structure_is_by_analogy": true}, {"formula": "K2RuBr6", "space_group": "I4/mmm", "share_of_atoms": 0.375, "formation_energy_eV_per_atom": -1.124, "structure_is_by_analogy": true}, {"formula": "RuBr4", "space_group": "Pbca", "share_of_atoms": 0.208, "formation_energy_eV_per_atom": -0.344, "structure_is_by_analogy": true}, {"formula": "Br2", "share_of_atoms": 0.028}], "energy_above_that_mixture_meV_per_atom": 41}, "notes_on_the_results": {"notes": ["DFT reaches this structure both by itself and after a learned potential has taken the relaxation's first steps. No distortion of lower symmetry was looked for, except any that an order of spins or orbitals brings, so the crystal may be unstable against one.", "Through its 6 Br, Ag shares edges with 2 Ag and 2 Ru. Through its 6 Br, Ru shares edges with 4 Ag. That count leaves out K.", "The strongest bonds, judged by their lengths, form layers, and the shortest contact between those is Br–Br at 3.52 Å."]}, "run_times": {"relaxation_and_ground_state": ["The learned potential PET-MAD, first guess at the structure, which DFT may not use (12 atoms): 13 s on 4 vCPUs (Intel Xeon).", "r²SCAN+rVV10 single point, 22 runs: from 9 s (12 atoms, 60 k-points, light settings) to 40 s (12 atoms, 60 k-points, spin-polarised, light settings) on 16 vCPUs (Intel Xeon), summing to 7.3 min.", "r²SCAN+rVV10 relaxation, 6 runs (spin-polarised): from 22 s (12 atoms, 48 k-points, 2 steps) to 5.2 min (24 atoms, 160 k-points, 5 steps) on 16 vCPUs (Intel Xeon), summing to 11 min.", "r²SCAN+rVV10 single point with band energies (24 atoms, 160 k-points, bands at 214 k-points, spin-polarised): 3.4 min on 16 vCPUs (Intel Xeon).", "Together these used 5.7 vCPU-hours."]}}